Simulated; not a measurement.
{"material": "amorphous Si₃N₄", "defect": "Ni in place of Si", "method": "These results are calculated by density functional theory, in the hybrid HSE06 unless a key names another functional. The film is modelled by 6 periodic cells, with no surface, which were chosen from 32 for a low energy, a wide gap and few dangling bonds. First learned NEP potentials quenched them from the melt at about 20 K/ps and a chosen density, with springs against gas molecules, and the learned PET-MAD-S 1.6 annealed those. r²SCAN then aged each by keeping whichever of over 100 local disturbances lowered it, and r²SCAN+rVV10 relaxed it to zero stress. Plain r²SCAN then relaxed its atoms once more. Each site is a random Si atom of a cell. The film only relaxes about the defect, and isn't melted or annealed with it, so an impurity that was there during growth may be bonded otherwise. Our plane-wave PAW DFT code relaxed each charge at fixed volume and spin, first in r²SCAN (500 eV) from distorted starts and from the neighbouring charges' structures, and then in HSE06 (450 eV) from the best of those, at Γ. Spin–orbit coupling and zero-point motion are left out. Charged cells have Kumagai and Oba's correction, and vertical levels that of Gake et al., both in our own code, with the film's dielectric constants from perturbation theory in r²SCAN, at Γ in one to three of its cells.", "known_error": "In our tests, mostly on vacancies, H and main-group guests in oxides and nitrides, a site's thermodynamic level in HSE06 moved by 0.05 eV in VASP at the same structures (root mean square), by 0.2 in a cell four times as large, and by 0.2 with 60% more starts, which moved a mean of six sites by 0.1. Most hardly moved, and a few by 1 eV or more. Those starts moved HSE06's vertical levels by 0.4 eV, and formation energies in both HSE06 and r²SCAN by 0.2, apart from two sites in Si₃N₄. Where we compared them, HSE06's gaps of such cells lay from about 1.5 eV under measured ones (SiO₂ and AlN) to about 1 over (Nb₂O₅), so whether a level near an edge is in a real film's gap isn't settled.", "check_against_measurements": "We found no measured level of an identified defect in an amorphous nitride. In HSE06, eleven vertical levels in amorphous oxides were 0.9 eV from measured absorption, photoemission and detrapping energies (root mean square), which misses our bar of 0.6, though an absorption also has the attraction that these leave out. The error in a change was 1.2 eV, against 2.1 for predicting none. HSE06's thermodynamic levels in two silicate glasses failed against redox potentials in melts: under 80% of pairs were in order, and changes were worse than predicting none. A melt compensates each charge and these cells don't, and the errors follow the defect's charge, by about 1 eV for each unit.", "definitions": "A level is the Fermi level at which two relaxed charges are equal in energy, whatever barrier lies between them. A vertical level keeps the atoms of its first charge, and has no attraction between electron and hole. Each method's edges are its own highest filled and lowest empty levels of the same cell with nothing added. They can be tail states, and they and the film's own traps can lie on the miscoordinated atoms that a fast quench leaves. U is the level at which a charge gains an electron less that at which it loses one. It is given only at sites where every carrier is on or beside the defect, and the spin on the Ni changes in both steps with no bond between anions made or broken, so its mean needn't be the difference of the mean levels. A carrier counts as spread if under about half of it lies in a sphere of 15 atoms' volume. So small a cell can't hold a shallow, hydrogen-like state. A state with no unpaired electron is spin-restricted. Each method has its own state of each charge, which is the lowest that it found, except that one with a spread carrier has to be 0.7 eV lower to count, and one with a carrier trapped elsewhere 0.5 eV. Charges that weren't tried can be lower, as the film itself can trap further carriers. A bond is any contact within 0.45 Å of the covalent radii's sum that no third atom bridges at over 80°. Formation energies have the Fermi level at the method's own valence edge, and exchange atoms with fcc Ni and Si. They leave out what the glass itself gained, where undoing the defect shows a gain. If the Ni held all the change, its formal valence would be the charge plus 4. An atom's spin or share is that in its Voronoi cell.", "charges_tried": ["+1", "0", "−1", "−2", "−3"], "site": "6 of 6", "place_angstrom": [4.79, 2.54, 1.08], "bonds_of_the_Si_that_was_there_in_r2scan": "N at 1.76, N at 1.77, N at 1.77, N at 1.78 Å", "the_host_cells_atoms_by_number_of_bonds_in_r2scan": {"N": {"2": 1, "3": 60, "4": 3}, "Si": {"4": 46, "5": 2}}, "structure_before_relaxing_made_from_the_r2scan_host": {"lattice_angstrom": [[10.866, -0.088, 0.295], [-0.088, 10.494, 0.04], [0.295, 0.04, 10.724]], "positions_angstrom": {"N1": [0.56, 8.47, 8.02], "N2": [6.77, 1.31, 4.65], "N3": [5.46, 4.02, 6.15], "N4": [11.08, 0.32, 6.67], "N5": [6.6, 5.44, 7.87], "N6": [0.58, 2.93, 6.94], "N7": [1.44, 10.17, 0.39], "N8": [7.88, 6.0, 10.3], "N9": [8.5, 2.17, 2.71], "N10": [9.16, 0.1, 4.57], "N11": [7.4, 5.54, 5.11], "N12": [8.8, 4.0, 6.97], "N13": [10.14, 1.67, 0.5], "N14": [2.56, 9.46, 6.2], "N15": [0.53, 8.18, 5.36], "N16": [10.78, 8.97, 2.85], "N17": [2.85, 3.93, 5.92], "N18": [7.27, 5.29, 2.46], "N19": [3.77, 9.6, 8.88], "N20": [6.74, 8.08, 8.52], "N21": [9.9, 2.83, 4.82], "N22": [2.49, 5.02, 10.79], "N23": [3.82, 8.86, 0.98], "N24": [2.73, 0.16, 2.77], "N25": [8.17, 10.1, 2.03], "N26": [4.64, 6.51, 2.17], "N27": [5.17, 9.72, 3.69], "N28": [9.37, 2.07, 8.68], "N29": [5.74, 4.02, 1.01], "N30": [5.74, 1.39, 2.04], "N31": [5.2, 10.49, 7.02], "N32": [3.22, 2.82, 1.86], "N33": [2.08, 2.42, 10.16], "N34": [2.97, 1.57, 7.5], "N35": [4.16, 4.04, 8.75], "N36": [0.48, 3.46, 2.01], "N37": [10.99, 0.88, 2.86], "N38": [0.36, 0.39, 8.91], "N39": [8.87, 3.8, 0.54], "N40": [10.94, 6.4, 10.22], "N41": [3.0, 8.14, 3.52], "N42": [2.31, 6.0, 8.01], "N43": [2.71, 6.46, 5.18], "N44": [4.73, 4.79, 3.91], "N45": [5.19, 7.09, 4.96], "N46": [8.89, 6.88, 6.83], "N47": [2.33, 7.55, 10.11], "N48": [9.02, 7.32, 1.6], "N49": [9.65, 6.61, 4.09], "N50": [7.03, 9.1, 5.88], "N51": [7.68, 1.71, 10.8], "N52": [6.64, 2.66, 8.36], "N53": [9.05, 9.47, 7.54], "N54": [0.88, 6.53, 1.98], "N55": [0.31, 5.39, 5.89], "N56": [9.08, 8.6, 9.98], "N57": [6.46, 8.27, 0.68], "N58": [6.57, 10.36, 9.38], "N59": [4.82, 1.87, 10.21], "N60": [4.96, 6.52, 9.99], "N61": [7.26, 7.85, 3.43], "N62": [4.25, 1.96, 4.33], "N63": [1.7, 2.18, 4.42], "N64": [8.2, 1.24, 6.52], "Si65": [0.89, 9.34, 6.56], "Si66": [2.95, 9.13, 10.43], "Si67": [10.32, 6.74, 5.67], "Si68": [1.88, 3.47, 0.88], "Si69": [6.73, 0.32, 6.06], "Si70": [2.07, 5.41, 6.33], "Si71": [3.76, 9.37, 2.68], "Si72": [5.75, 5.49, 5.22], "Si73": [10.85, 1.45, 8.01], "Si74": [4.27, 3.53, 5.05], "Si75": [6.41, 1.53, 9.67], "Si76": [9.79, 2.87, 1.7], "Si77": [5.62, 3.99, 7.84], "Si78": [1.17, 6.35, 0.41], "Si79": [3.48, 2.45, 9.13], "Si80": [1.11, 10.22, 2.11], "Si81": [9.62, 10.22, 3.07], "Si82": [3.46, 5.54, 9.41], "Si83": [9.39, 6.96, 10.65], "Si84": [1.24, 7.14, 8.8], "Si85": [5.44, 9.52, 8.44], "Si86": [6.53, 6.42, 9.26], "Si87": [8.01, 6.3, 3.68], "Si88": [8.48, 1.75, 4.43], "Si89": [5.54, 5.07, 2.37], "Si90": [2.92, 1.78, 3.28], "Si91": [7.44, 4.7, 0.83], "Si92": [7.69, 8.43, 1.91], "Si93": [6.12, 8.46, 4.52], "Si94": [4.84, 7.47, 0.77], "Si95": [11.19, 2.34, 3.77], "Si96": [7.95, 5.44, 6.74], "Si97": [9.18, 2.37, 10.31], "Si98": [10.43, 7.3, 2.68], "Si99": [10.35, 3.78, 6.24], "Si100": [3.87, 6.66, 3.83], "Si101": [8.17, 2.56, 7.61], "Si102": [7.41, 8.99, 9.97], "Si103": [7.93, 8.29, 7.11], "Si104": [7.45, 1.14, 1.7], "Si105": [10.16, 9.35, 8.9], "Si106": [2.25, 8.09, 5.03], "Si107": [3.48, 10.44, 7.3], "Si108": [5.49, 0.96, 3.66], "Si109": [2.04, 2.47, 6.17], "Si110": [0.99, 1.05, 10.33], "Si111": [9.46, 0.06, 6.2], "Ni112": [4.79, 2.54, 1.08]}}, "gap_in_hse06_ev": 3.91, "gap_in_r2scan_ev": 3.02, "levels": [{"charges": "+1/0", "above_valence_edge_in_hse06_ev": -0.36, "below_conduction_edge_in_hse06_ev": 4.27, "above_valence_edge_in_r2scan_ev": -0.71, "notes_on_hse06": ["Here it lies below the valence edge, so charge +1 is at best metastable.", "Here a carrier lies mainly on the film's atoms beyond the defect's first neighbours at charge +1 and 0, in a trap that the film has anyway or that the defect made."]}, {"charges": "0/−1", "above_valence_edge_in_hse06_ev": 0.57, "below_conduction_edge_in_hse06_ev": 3.34, "above_valence_edge_in_r2scan_ev": 0.08, "notes_on_hse06": ["Here a carrier lies mainly on the film's atoms beyond the defect's first neighbours at charge 0, in a trap that the film has anyway or that the defect made."]}, {"charges": "−1/−2", "above_valence_edge_in_hse06_ev": 1.33, "below_conduction_edge_in_hse06_ev": 2.58, "above_valence_edge_in_r2scan_ev": 1.13}, {"charges": "−2/−3", "above_valence_edge_in_hse06_ev": 3.67, "below_conduction_edge_in_hse06_ev": 0.25, "above_valence_edge_in_r2scan_ev": 2.74}], "vertical_levels": [{"from_charge": "−1", "to_charge": "−2", "above_valence_edge_in_hse06_ev": 2.06, "below_conduction_edge_in_hse06_ev": 1.85}, {"from_charge": "−2", "to_charge": "−3", "above_valence_edge_in_hse06_ev": 4.53, "below_conduction_edge_in_hse06_ev": -0.62, "notes_on_hse06": ["Here it lies within the conduction band."]}, {"from_charge": "−3", "to_charge": "−2", "above_valence_edge_in_hse06_ev": 2.09, "below_conduction_edge_in_hse06_ev": 1.83}], "u_by_charge_in_hse06_ev": {"−2": 2.33}, "states_in_hse06": [{"charge": "+1", "unpaired_electrons": 1, "carriers": "some trapped elsewhere in the film", "formation_energy_in_r2scan_ev": 6.0, "correction_included_in_hse06_ev": 0.39, "bonds_of_the_added_Ni": "N at 1.88, N at 1.92, N at 1.94, N at 1.98 Å", "atoms_with_most_spin": [{"atom": "Ni112", "spin": 1.99}, {"atom": "N54", "spin": -0.75, "from_the_added_atom_angstrom": 5.7, "bonds": "Si at 1.68, Si at 1.70 Å"}, {"atom": "N43", "spin": -0.62, "from_the_added_atom_angstrom": 6.1, "bonds": "Si at 1.75, Si at 1.76, Si at 1.89 Å"}, {"atom": "N45", "spin": -0.24, "from_the_added_atom_angstrom": 6.1, "bonds": "Si at 1.74, Si at 1.76, Si at 1.80 Å"}], "other_minima": [{"uncorrected_energy_over_this_in_hse06_ev": 0.14, "unpaired_electrons": 3}, {"uncorrected_energy_over_this_in_hse06_ev": 0.08, "unpaired_electrons": 5}, {"uncorrected_energy_over_this_in_hse06_ev": 0.14, "unpaired_electrons": 1}, {"uncorrected_energy_over_this_in_hse06_ev": 0.16, "unpaired_electrons": 5, "carriers": "some away from the defect"}, {"uncorrected_energy_over_this_in_hse06_ev": 0.23, "unpaired_electrons": 5}, {"uncorrected_energy_over_this_in_hse06_ev": 0.25, "unpaired_electrons": 3}, {"uncorrected_energy_over_this_in_hse06_ev": 0.25, "unpaired_electrons": 1}], "unpaired_electrons_tried_in_either_method": [1, 3, 5], "starts": {"HSE06": 9, "r²SCAN": 20}, "largest_force_ev_per_angstrom": 0.037, "relaxed_positions_of_atoms_that_moved_over_0.15_angstrom": {"N30": [5.77, 1.24, 2.06], "N32": [3.06, 2.82, 1.9], "N59": [4.74, 1.73, 10.03]}}, {"charge": "0", "unpaired_electrons": 4, "carriers": "some trapped elsewhere in the film", "lowest_of_the_charges_tried_at_fermi_levels": "below 0.57 eV", "formation_energy_in_r2scan_ev": 5.28, "bonds_of_the_added_Ni": "N at 1.87, N at 1.92, N at 1.94, N at 1.98 Å", "atoms_with_most_spin": [{"atom": "Ni112", "spin": 1.98}, {"atom": "N54", "spin": 0.76, "from_the_added_atom_angstrom": 5.7, "bonds": "Si at 1.68, Si at 1.70 Å"}, {"atom": "N29", "spin": 0.24, "from_the_added_atom_angstrom": 1.9, "bonds": "Si at 1.72, Si at 1.78, Ni at 1.87 Å"}, {"atom": "N59", "spin": 0.21, "from_the_added_atom_angstrom": 1.9, "bonds": "Si at 1.69, Si at 1.73, Ni at 1.94 Å"}], "other_minima": [{"uncorrected_energy_over_this_in_hse06_ev": 0.0, "unpaired_electrons": 2}], "unpaired_electrons_tried_in_either_method": [0, 2, 4], "starts": {"HSE06": 4, "r²SCAN": 20}, "largest_force_ev_per_angstrom": 0.011, "relaxed_positions_of_atoms_that_moved_over_0.15_angstrom": {"N32": [3.06, 2.84, 1.91], "N59": [4.73, 1.73, 10.04]}}, {"charge": "−1", "unpaired_electrons": 3, "carriers": "on or beside the defect", "lowest_of_the_charges_tried_at_fermi_levels": "above 0.57 eV and below 1.33 eV", "formation_energy_in_r2scan_ev": 5.37, "correction_included_in_hse06_ev": 0.16, "bonds_of_the_added_Ni": "N at 1.87, N at 1.92, N at 1.94, N at 1.97 Å", "atoms_with_most_spin": [{"atom": "Ni112", "spin": 1.98}, {"atom": "N29", "spin": 0.24, "from_the_added_atom_angstrom": 1.9, "bonds": "Si at 1.71, Si at 1.78, Ni at 1.87 Å"}, {"atom": "N59", "spin": 0.2, "from_the_added_atom_angstrom": 1.9, "bonds": "Si at 1.69, Si at 1.73, Ni at 1.94 Å"}, {"atom": "N30", "spin": 0.18, "from_the_added_atom_angstrom": 1.9, "bonds": "Si at 1.67, Si at 1.71, Ni at 1.92 Å"}], "other_minima": [{"uncorrected_energy_over_this_in_hse06_ev": 0.58, "unpaired_electrons": 1}], "unpaired_electrons_tried_in_either_method": [1, 3], "starts": {"HSE06": 2, "r²SCAN": 13}, "largest_force_ev_per_angstrom": 0.039, "relaxed_positions_of_atoms_that_moved_over_0.15_angstrom": {"N32": [3.06, 2.85, 1.9], "N59": [4.73, 1.74, 10.04]}}, {"charge": "−2", "unpaired_electrons": 2, "carriers": "on or beside the defect", "lowest_of_the_charges_tried_at_fermi_levels": "above 1.33 eV and below 3.67 eV", "formation_energy_in_r2scan_ev": 6.49, "correction_included_in_hse06_ev": 0.74, "bonds_of_the_added_Ni": "N at 1.96, N at 2.00, N at 2.00, N at 2.04 Å", "atoms_with_most_spin": [{"atom": "Ni112", "spin": 1.71}], "unpaired_electrons_tried_in_either_method": [0, 2], "starts": {"HSE06": 1, "r²SCAN": 15}, "largest_force_ev_per_angstrom": 0.015, "relaxed_positions_of_atoms_that_moved_over_0.15_angstrom": {"N29": [5.85, 4.16, 0.9], "N32": [2.93, 2.83, 1.95], "N36": [0.34, 3.53, 2.02], "N59": [4.7, 1.68, 9.97]}}, {"charge": "−3", "unpaired_electrons": 1, "carriers": "on or beside the defect", "lowest_of_the_charges_tried_at_fermi_levels": "above 3.67 eV", "formation_energy_in_r2scan_ev": 9.23, "correction_included_in_hse06_ev": 1.71, "bonds_of_the_added_Ni": "N at 1.90, N at 2.00, N at 2.06, Si at 2.33 Å", "atoms_with_most_spin": [{"atom": "Ni112", "spin": 1.05}], "other_minima": [{"uncorrected_energy_over_this_in_hse06_ev": 0.05, "unpaired_electrons": 3, "carriers": "some trapped elsewhere in the film"}], "unpaired_electrons_tried_in_either_method": [1, 3], "starts": {"HSE06": 3, "r²SCAN": 15}, "largest_force_ev_per_angstrom": 0.037, "relaxed_positions_of_atoms_that_moved_over_0.15_angstrom": {"N8": [8.0, 6.11, 10.23], "N29": [5.92, 4.31, 0.58], "N32": [2.94, 2.86, 1.98], "N59": [4.67, 1.65, 9.96], "Si89": [5.54, 4.93, 2.19], "Si91": [7.52, 4.8, 0.74], "Ni112": [4.8, 2.93, 1.25]}}]}